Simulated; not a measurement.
{"material": "amorphous SiO₂/largely crystalline HfO₂ with an oxide layer of Th", "family": "dipole layers between amorphous silica and largely crystalline hafnia", "design": {"dopant": "Th", "codopant": null, "share": 50}, "added_cations_1e14_per_cm2": {"Th": 7.26}, "method": "Learned potentials made this structure. NEP89 quenched the two films, and PET-MAD relaxed them, and then, with every mass set to 25 u, melted the middle of the stack at 5000 K, held it at 3200 K for 4.5 ps, cooled it to 1400 K in 9 ps and then to 100 K, and relaxed it. r²SCAN at 500 eV (PAW, Γ point, dipole correction) then relaxed it for up to 12 steps, towards 0.12 eV/Å. Atoms tagged 0 stayed where the potentials put them, and those tagged 2 moved as one body. The undoped stacks' and crystalline oxides' values were calculated beforehand in the DFT code, with the same PAW files. A threshold shift is the vacuum step of a blank, which is the same stack with a layer of HfO₂, less this stack's.", "check_against_measurements": "This method missed its check: for six elements, differences between mean shifts were 0.32 V off, where 0.25 was allowed and predicting no change gives 0.44. That supports a large change's direction, and not its size. The other quantities are unchecked. No measured shift was compared for Th.", "limits": "There is no silicon channel, gate metal or fixed charge, and the layer was put at the interface by hand. The potentials have no explicit long-range electrostatics. PET-MAD's energies favour large dipoles more than r²SCAN's do, so it probably exaggerates differences between layers. The slab's free faces can set its gap. The melt's height is fixed by an assumed volume for each oxide, which the added thickness mostly repeats.", "note": "This is one small glass. Its step scatters from glass to glass by 0.6 to 1.2 V, depending on the layer, so only the mean of many is a prediction. A state's shares are as the DFT code divides it among the atoms, and another division would give other shares.", "zero_of_the_shifts": "The blank only adds HfO₂ to HfO₂, which should shift nothing, yet its vacuum step lies 0.26 ± 0.05 V from that of the stack with no layer, for an unknown cause. So the zero of these shifts is unsure by about that much, and those from the blank were mostly more negative than the measured ones.", "threshold_shift_of_all_cells_V": {"mean": -0.469, "standard_error": 0.066, "cells": 127, "mean_from_the_stack_with_no_layer": -0.197}, "r2SCAN": {"vacuum_step_hafnia_less_silica_eV": -1.853, "slab_gap_eV": 4.362, "highest_filled_state_shares": {"O": 0.93, "Si": 0.01, "Hf": 0.02, "Th": 0.04}, "lowest_empty_state_shares": {"O": 0.47, "Si": 0.02, "Hf": 0.12, "Th": 0.4}, "threshold_shift_V": -0.092, "largest_force_left_eV_per_angstrom": 0.233, "dopants": {"Th": {"effective_coordination_number": 5.8, "oxygen_bond_angstrom": 2.359, "share_of_its_oxygens_on_Si": 0.54, "share_of_its_oxygens_on_Hf": 0.49}}, "Si_O_Si_bridges": 38, "oxygens_on_one_Si": 20, "O_O_bonds": 0}, "structure_from_the_learned_potentials": {"cell_angstrom": [10.5, 10.5, 30.0], "elements": "O O O O O Si Si O Si Si Si Si O O O O O O Si O O O Si O Si Si O Si Si O O O O O O Si O O O O Si O O O O Si Si Si O O O Si Si Si O O O O O O O Si O O O Si O O Si Si O O Hf Hf O Hf Hf O Hf O O O O O Hf O O O O Hf O O Hf Hf Hf Hf Hf O Hf O O Hf Hf O O O O O O O O Hf O O Hf O Hf O O O O O Hf O O Hf O O O O O Hf O O O O Hf O Hf O O O Hf O O O O O O O O Th Th Th O Th Th O Th O O O O Th O Th O O", "tags": "111000101010110100111100010011000101110011101011010100111101110001110000212121122211121111122121111122212111222222222221211111122122211121121222111111111111111111111111", "positions_angstrom": [[7.308, 0.817, 9.799], [1.027, 7.998, 9.604], [5.071, 7.629, 12.552], [3.056, 2.138, 5.45], [9.836, 2.84, 7.743], [6.588, 8.017, 8.7], [5.187, 7.378, 17.206], [6.633, 6.939, 7.496], [2.636, 8.244, 9.437], [5.746, 5.693, 7.008], [3.032, 4.683, 14.598], [9.728, 3.36, 6.188], [9.067, 9.762, 10.756], [2.331, 1.731, 11.975], [7.892, 8.933, 8.545], [10.196, 1.522, 12.515], [4.562, 0.267, 6.617], [6.863, 2.815, 7.683], [6.403, 7.14, 11.754], [0.661, 3.745, 11.715], [7.946, 2.858, 11.472], [6.33, 7.384, 10.155], [1.737, 2.535, 6.284], [1.404, 1.349, 7.36], [3.181, 6.99, 6.863], [0.525, 6.496, 10.002], [0.522, 5.616, 8.692], [4.098, 9.515, 7.484], [8.977, 9.001, 12.169], [0.322, 1.317, 18.534], [2.936, 9.624, 8.636], [5.341, 8.984, 8.373], [10.031, 4.957, 6.314], [7.46, 9.475, 18.99], [1.696, 6.51, 6.462], [0.823, 2.054, 11.496], [3.287, 8.41, 10.894], [9.578, 10.026, 17.083], [3.284, 7.019, 8.498], [5.412, 4.876, 8.369], [3.654, 8.437, 12.458], [0.521, 1.736, 9.9], [4.501, 4.491, 15.239], [1.871, 3.975, 7.052], [2.965, 4.728, 12.948], [6.883, 3.196, 6.088], [0.784, 7.492, 13.43], [1.587, 5.011, 12.146], [3.531, 8.483, 6.361], [1.822, 5.948, 10.879], [0.426, 2.668, 5.328], [0.24, 0.68, 16.974], [5.512, 3.273, 8.483], [0.095, 1.511, 8.315], [9.639, 6.176, 10.747], [7.764, 7.915, 12.242], [0.527, 5.879, 13.108], [0.234, 7.914, 14.898], [6.562, 4.777, 5.959], [5.969, 1.265, 12.129], [8.663, 9.831, 13.543], [8.434, 10.249, 9.334], [9.449, 0.382, 8.218], [4.343, 6.039, 6.283], [8.344, 2.953, 5.48], [6.734, 1.925, 10.865], [5.644, 2.813, 10.02], [6.697, 5.599, 12.105], [0.892, 5.282, 7.154], [4.426, 1.811, 6.241], [4.299, 2.592, 7.664], [5.72, 2.302, 5.393], [7.425, 1.712, 24.242], [0.367, 2.712, 20.553], [2.172, 0.569, 24.661], [0.674, 8.047, 20.601], [3.925, 1.719, 24.242], [7.276, 4.107, 19.122], [9.179, 10.482, 19.265], [2.17, 5.822, 24.669], [0.422, 2.972, 22.663], [9.172, 8.262, 24.611], [3.963, 7.492, 16.177], [3.872, 9.633, 18.834], [3.974, 2.822, 20.439], [5.677, 0.568, 24.665], [7.653, 6.649, 19.411], [3.604, 1.771, 18.44], [2.297, 4.039, 17.442], [7.393, 2.611, 20.469], [5.612, 6.888, 20.945], [0.42, 5.498, 22.855], [3.92, 6.972, 24.239], [2.25, 0.22, 19.11], [9.173, 9.63, 23.132], [5.768, 5.514, 19.495], [7.244, 8.229, 20.58], [5.687, 4.058, 21.058], [9.036, 5.174, 19.156], [10.386, 6.372, 20.025], [9.17, 5.82, 24.672], [0.422, 1.715, 24.242], [5.674, 9.633, 23.136], [9.261, 3.986, 14.419], [5.672, 5.824, 24.669], [0.591, 9.329, 19.094], [9.185, 9.108, 20.927], [2.001, 4.142, 20.959], [7.425, 0.247, 22.844], [5.672, 3.011, 24.616], [9.173, 3.007, 24.625], [2.172, 9.636, 23.133], [2.169, 8.263, 24.605], [0.422, 8.224, 22.652], [7.423, 6.969, 24.241], [0.422, 0.25, 22.847], [9.172, 4.379, 23.15], [7.432, 2.97, 22.663], [5.669, 8.265, 24.611], [10.32, 1.821, 15.913], [3.923, 8.224, 22.653], [0.27, 3.972, 18.918], [1.965, 5.232, 19.18], [2.157, 1.64, 20.568], [4.22, 1.247, 15.59], [3.843, 2.882, 16.685], [2.418, 6.967, 20.246], [7.427, 8.219, 22.655], [3.921, 5.497, 22.856], [7.575, 6.701, 15.043], [3.926, 0.25, 22.849], [5.672, 4.385, 23.147], [2.174, 3.01, 24.617], [10.441, 8.318, 12.344], [9.144, 4.025, 20.954], [5.609, 1.668, 20.151], [0.421, 6.971, 24.239], [3.957, 4.516, 19.268], [4.043, 8.285, 20.46], [9.171, 0.564, 24.663], [4.612, 7.238, 18.733], [7.424, 5.496, 22.855], [2.17, 4.383, 23.145], [3.924, 2.972, 22.66], [2.019, 5.761, 15.241], [5.666, 9.44, 21.031], [6.831, 2.986, 14.24], [3.824, 9.88, 13.122], [5.945, 5.929, 17.308], [5.8, 2.875, 17.099], [1.145, 6.432, 17.68], [5.945, 0.587, 17.802], [8.068, 8.729, 15.609], [1.902, 7.986, 16.458], [2.306, 9.46, 20.982], [8.54, 1.647, 14.066], [6.978, 4.588, 15.767], [9.266, 1.427, 20.752], [8.712, 4.802, 12.257], [6.14, 8.646, 16.889], [2.386, 3.196, 14.949], [1.704, 10.447, 16.911], [7.827, 1.478, 18.712], [0.412, 4.199, 16.215], [7.291, 0.336, 15.767], [4.074, 1.504, 13.378], [8.986, 4.962, 17.122], [2.39, 7.765, 13.311]]}, "structure_after_r2SCAN": {"cell_angstrom": [10.5, 10.5, 30.0], "elements": "O O O O O Si Si O Si Si Si Si O O O O O O Si O O O Si O Si Si O Si Si O O O O O O Si O O O O Si O O O O Si Si Si O O O Si Si Si O O O O O O O Si O O O Si O O Si Si O O Hf Hf O Hf Hf O Hf O O O O O Hf O O O O Hf O O Hf Hf Hf Hf Hf O Hf O O Hf Hf O O O O O O O O Hf O O Hf O Hf O O O O O Hf O O Hf O O O O O Hf O O O O Hf O Hf O O O Hf O O O O O O O O Th Th Th O Th Th O Th O O O O Th O Th O O", "tags": "111000101010110100111100010011000101110011101011010100111101110001110000212121122211121111122121111122212111222222222221211111122122211121121222111111111111111111111111", "positions_angstrom": [[7.401, 0.856, 9.729], [1.062, 7.982, 9.634], [5.141, 7.56, 12.562], [3.056, 2.138, 5.45], [9.836, 2.84, 7.743], [6.588, 8.017, 8.7], [5.275, 7.088, 16.984], [6.633, 6.939, 7.496], [2.662, 8.241, 9.442], [5.746, 5.693, 7.008], [3.133, 4.498, 14.479], [9.728, 3.36, 6.188], [9.082, 9.664, 10.708], [2.432, 1.654, 11.919], [7.892, 8.933, 8.545], [10.274, 1.32, 12.422], [4.562, 0.267, 6.617], [6.863, 2.815, 7.683], [6.379, 7.001, 11.679], [0.721, 3.625, 11.723], [7.978, 2.842, 11.507], [6.277, 7.357, 10.121], [1.737, 2.535, 6.284], [1.404, 1.349, 7.36], [3.181, 6.99, 6.863], [0.562, 6.475, 10.006], [0.522, 5.616, 8.692], [4.098, 9.515, 7.484], [9.039, 8.78, 12.034], [0.419, 0.878, 18.362], [2.936, 9.624, 8.636], [5.341, 8.984, 8.373], [10.031, 4.957, 6.314], [7.561, 9.026, 18.639], [1.696, 6.51, 6.462], [0.909, 1.95, 11.471], [3.358, 8.358, 10.882], [9.709, 9.694, 16.831], [3.284, 7.019, 8.498], [5.412, 4.876, 8.369], [3.718, 8.364, 12.446], [0.564, 1.7, 9.874], [4.585, 4.364, 15.156], [1.871, 3.975, 7.052], [3.055, 4.642, 12.839], [6.883, 3.196, 6.088], [0.867, 7.371, 13.385], [1.641, 4.897, 12.088], [3.531, 8.483, 6.361], [1.853, 5.877, 10.849], [0.426, 2.668, 5.328], [0.356, 0.374, 16.746], [5.512, 3.273, 8.483], [0.095, 1.511, 8.315], [9.675, 6.169, 10.739], [7.852, 7.65, 12.091], [0.581, 5.76, 13.07], [0.258, 7.744, 14.84], [6.562, 4.777, 5.959], [6.188, 1.07, 12.037], [8.668, 9.576, 13.4], [8.463, 10.228, 9.309], [9.449, 0.382, 8.218], [4.343, 6.039, 6.283], [8.344, 2.953, 5.48], [6.819, 1.919, 10.809], [5.674, 2.789, 10.022], [6.603, 5.447, 11.956], [0.892, 5.282, 7.154], [4.426, 1.811, 6.241], [4.299, 2.592, 7.664], [5.72, 2.302, 5.393], [7.54, 1.288, 23.972], [0.438, 2.259, 20.3], [2.287, 0.145, 24.391], [0.785, 7.637, 20.312], [4.039, 1.295, 23.971], [7.418, 3.741, 18.914], [9.212, 10.099, 18.955], [2.284, 5.398, 24.399], [0.537, 2.548, 22.393], [9.287, 7.838, 24.34], [3.858, 7.14, 16.245], [3.958, 9.273, 18.573], [4.07, 2.468, 20.161], [5.792, 0.145, 24.394], [7.823, 6.249, 19.205], [3.668, 1.457, 18.236], [2.301, 3.693, 17.231], [7.481, 2.21, 20.207], [5.745, 6.473, 20.775], [0.535, 5.074, 22.584], [4.035, 6.548, 23.969], [2.368, -0.136, 18.867], [9.288, 9.206, 22.862], [5.919, 5.151, 19.271], [7.343, 7.84, 20.294], [5.773, 3.677, 20.795], [9.19, 4.778, 18.936], [10.582, 5.875, 19.94], [9.285, 5.396, 24.402], [0.536, 1.291, 23.972], [5.788, 9.21, 22.866], [9.119, 3.613, 14.231], [5.787, 5.401, 24.398], [0.807, 8.778, 18.686], [9.319, 8.699, 20.603], [2.139, 3.744, 20.682], [7.54, -0.177, 22.574], [5.786, 2.587, 24.346], [9.288, 2.583, 24.354], [2.286, 9.212, 22.863], [2.284, 7.84, 24.335], [0.536, 7.8, 22.382], [7.538, 6.546, 23.971], [0.536, -0.173, 22.576], [9.287, 3.956, 22.879], [7.546, 2.546, 22.393], [5.783, 7.841, 24.341], [10.457, 1.564, 15.758], [4.038, 7.8, 22.383], [0.329, 3.498, 18.685], [1.999, 4.823, 18.938], [2.257, 1.238, 20.356], [4.376, 1.002, 15.55], [3.936, 2.674, 16.562], [2.562, 6.658, 19.712], [7.542, 7.795, 22.384], [4.036, 5.073, 22.586], [7.934, 6.268, 14.589], [4.04, -0.174, 22.578], [5.787, 3.961, 22.876], [2.289, 2.586, 24.346], [10.528, 8.188, 12.281], [9.255, 3.604, 20.721], [5.694, 1.295, 19.915], [0.535, 6.548, 23.968], [4.087, 4.186, 18.942], [4.173, 7.936, 20.213], [9.286, 0.14, 24.392], [5.053, 7.044, 18.597], [7.539, 5.072, 22.585], [2.284, 3.959, 22.875], [4.039, 2.548, 22.389], [2.04, 5.472, 15.135], [5.789, 9.066, 20.765], [6.558, 2.586, 14.167], [3.912, 9.798, 13.103], [6.082, 5.664, 17.033], [5.888, 2.629, 16.987], [0.883, 5.918, 17.475], [6.006, 0.278, 17.4], [8.184, 8.393, 15.352], [1.789, 7.675, 16.558], [2.381, 9.053, 20.724], [8.388, 1.418, 13.672], [7.036, 4.234, 15.591], [9.333, 0.995, 20.504], [8.699, 4.936, 12.323], [6.177, 8.312, 16.44], [2.615, 2.94, 14.746], [1.821, 10.154, 16.663], [7.906, 1.086, 18.45], [0.427, 3.887, 15.963], [7.394, 0.013, 15.565], [4.241, 1.42, 13.302], [9.005, 4.529, 16.906], [2.46, 7.657, 13.278]]}, "run_times": ["melt and quench of 2 cells with the learned potential PET-MAD, 64 runs (168 atoms): 2,776 to 5,001 s each on 4 vCPUs (AMD EPYC, Intel Xeon).", "r²SCAN relaxation, 127 runs (168 atoms): 162 to 802 s each on 16 vCPUs (AMD EPYC, Intel Xeon).", "HSE06 single point, 4 runs (168 atoms): 509 to 933 s each on 16 vCPUs (AMD EPYC, Intel Xeon)."]}